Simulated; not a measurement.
{"formula": "IrTe6Br3", "space_group": "R-3c", "property": "refractive index and optical absorption", "method": {"name": "r²SCAN with spin–orbit coupling, by independent particles, with the shift that would give HSE06's gap without the coupling, and without excitons, local fields or phonons", "program": "dft", "known_error": "In our tests it missed 15 measured gaps of compounds of Tl, Pb or Bi by 0.4 eV on average, mostly too low, and eight refractive indices were 4% too high."}, "notes": ["Each transition is smeared by 0.1 eV, which limits how well an onset is placed.", "Local fields would lower the index and the absorption most for light polarised perpendicular to its chains.", "The onsets share the error of HSE06's gap. In our tests on nine compounds of Pd, Pt or Ir without moments, none an oxide, fluoride or chloride, HSE06 missed the measured gap by 0.3 eV on average, either way.", "The remaining notes are on the crystal's structure and ground state.", "In our tests on compounds of Rh, Ir, Pd, Pt or Au with oxygen or a halogen, the gap in r²SCAN+rVV10 was typically 30 to 50% narrower than HSE06's, which may itself be too wide.", "With spin–orbit coupling a gap in r²SCAN+rVV10 is usually too narrow, so it needn't be nearer the real one than the gap without."], "caution": "The crystal's structure or ground state is in some doubt; see the notes after the results.", "values": {"refractive_index_at_long_wavelengths": 3.36, "electronic_permittivity": 11.3, "refractive_index_at_589_nm": 4.51, "refractive_index_at_589_nm_by_polarisation": {"across c": 4.27, "along c": 4.95}, "birefringence_at_long_wavelengths": 0.331, "birefringence_at_589_nm": 0.678, "abbe_number": null, "onset_of_direct_absorption_at_1_per_μm_eV": 1.61, "onset_above_band_gap_eV": 0.26, "onset_of_direct_absorption_at_10_per_μm_eV": 2.0, "direct_absorption_at_589_nm_per_μm": 17, "efficiency_of_an_ideal_solar_cell_0.5_μm_thick_by_direct_absorption_percent": 23.8}, "structure": {"cell": {"a": 14.773, "c": 9.832}, "sites": [["Ir", "6a", 0, 0, 0.25], ["Te", "36f", 0.0746, 0.1715, 0.0951], ["Br", "18e", 0.7296, 0, 0.25]], "relaxed_in": "r²SCAN+rVV10", "starting_structure": "a calculated one from the Materials Project"}, "ground_state": {"method": "r²SCAN+rVV10", "program": "dft", "energy_above_hull_meV_per_atom": 0, "magnetic_order": "none"}, "notes_on_the_results": {"notes": ["Every transition is moved up by 0.37 eV, which without the coupling would make the least direct gap 1.81 eV, as in HSE06. The coupling narrows r²SCAN's least direct gap by 0.20 eV, to 1.24 eV, which the shift makes 1.61 eV. It narrows r²SCAN's band gap by 0.32 eV, and the same change turns the 1.67 eV in HSE06 into 1.35 eV.", "The polarisations' onsets lie close together: their spread, from where one reaches 1 per μm to where all do, is 0.05 eV.", "Up to 9 eV, the mean ε₂, smoothed by 0.1 eV, has peaks of 20 at 3.7 eV and 3.6 at 7.0 eV.", "Light of 589 nm lies above the direct gap, so the index there is the real part of a complex one, which we haven't tested and which can change fast with the wavelength. The mean index doesn't rise from 656 nm to 486, where it is 4.23 and 4.04, so it has no Abbe number.", "Sunlight (AM1.5G) offers 34.8 mA/cm² above the band gap of 1.35 eV, of which a film 500 nm thick on a mirror, with no reflection at its front, absorbs 24.8 by direct transitions. With only the radiative loss of a perfect absorber with that gap, a film's efficiency would be 23.8%.", "Without the coupling, by the same functional and shift, absorption would reach 1 per μm at 1.81 eV, which is 0.14 eV above its band gap of 1.67 eV; at 589 nm the absorption would be 9.9 per μm and the index 4.41; a film's efficiency would be 24.1%.", "The remaining notes are on the crystal's structure and ground state.", "The ground state's band edges weren't searched for again with spin–orbit coupling, so its gap with that may be too wide."]}, "run_times": {"this_property": ["r²SCAN single point, 2 runs (20 atoms): 15 s (3×3×3 k-mesh) and 26 s (4×4×4 k-mesh) on 4 vCPUs (AMD EPYC).", "r²SCAN single point with band energies, 2 runs (20 atoms, 3×3×3 k-mesh): 13 s (bands at 21 k-points) and 18 s (bands at 37 k-points) on 16 vCPUs (AMD EPYC).", "HSE06 single point with band energies (20 atoms, 3×3×3 k-mesh, bands at 3 k-points): 73 s on 16 vCPUs (AMD EPYC).", "r²SCAN+SOC single point with band energies (20 atoms, 3×3×3 k-mesh, with a search for the band edges over many further k-points): 29 s on 16 vCPUs (AMD EPYC).", "r²SCAN+SOC single point with independent-particle optics (20 atoms, 5×5×5 k-mesh, 10×10×10 k-mesh for the optics, 504 bands): 10 min on 16 vCPUs (AMD EPYC).", "r²SCAN single point with independent-particle optics (20 atoms, 5×5×5 k-mesh, 10×10×10 k-mesh for the optics, 252 bands): 1.8 min on 16 vCPUs (AMD EPYC).", "r²SCAN single point with independent-particle optics (20 atoms, 3×3×3 k-mesh, 252 bands, k·p interpolation between the k-points): 2.1 min on 4 vCPUs (AMD EPYC).", "Together these used 4.0 vCPU-hours."]}}